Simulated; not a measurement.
{"material": "NiAl(110) on ReB₂(11−20) (rhenium diboride structure)", "family": "metal films on borides", "design": {"metal": "NiAl(110)", "substrate": "ReB2(11-20)"}, "interface": "NiAl(110) on ReB₂(11−20) (rhenium diboride structure)", "metal_structure": "caesium chloride", "model": "A clean film on a clean face, at 0 K. It is strained to a common cell with at least six of its atoms to a layer, and never to a smaller one or a multiple of that, even where the two lattices match, so it usually meets the face at many different sites. The work of adhesion is the work to part them, or twice the metal's surface energy if that is less. The contact angle follows from it by the Young–Dupré equation.", "method": "r²SCAN+rVV10 with PAW at 450 eV, in the DFT code. The learned potential PET-MAD searched for the face's reconstruction and the film's placing, and DFT relaxed the lowest that it found, with the ceramic's lower half held and the film's outer layers rigid. There is no dipole correction. Each material's crystal and surface energy, and an insulator's band edges, were calculated once beforehand, and aren't among this design's timed runs.", "check_against_measurements": {"summary": "The work of adhesion was compared with published wetting, mostly read at second hand (Samsonov 1973, Passerone 2006 and 2007, and others). Nearly all is of liquid drops, whose works were divided by 0.78, the median ratio of the liquids' measured tensions to the calculated surface energies. On 18 pairs, changes were 1.21 J/m² off, against 1.36 for predicting none. All 18 were calculated to wet fully, though 13 were measured at over 90°, perhaps on oxidised faces. Each value is then twice the metal's surface energy, whatever the substrate. With one disputed pair, Cu on TiB₂, the method is no better than predicting no change. The height is unchecked. Those pairs are all on TiB₂, ZrB₂ and HfB₂, so the other borides are unchecked, as are films of Sb, Bi and compounds.", "properties": {"work of adhesion": {"bar": "missed, with an error in a change of 1.21 J/m² where at most 0.45 was allowed, and 55% of signs right where 80% were needed", "least_change_taken_as_resolved": "1.3 J/m²"}}}, "known_limit": "The work to part is the strained film's, while the metal's surface energy is the unstrained one. The contact angle, the cap on the work of adhesion and any interface energy therefore mix the two, and may be biased where the strain changes the film's area by over 5%, as it does in this cell. The size of that bias wasn't calculated.", "warnings": ["The film is perfectly ordered, and none of its elements is let gather at a face. Its contact angle is only formal."], "work_of_adhesion_J_per_m2": 4.0, "work_to_part_J_per_m2": 4.17, "work_to_part_before_sides_relax_J_per_m2": 4.64, "work_to_part_by_PET_MAD_J_per_m2": 3.51, "given_back_as_sides_relax_J_per_m2": {"film": 0.29, "ceramic": 0.18}, "contact_angle_degrees": 0, "metal_surface_energy_J_per_m2": 2.0, "ceramic_surface_energy_mean_of_both_faces_J_per_m2": 4.25, "first_layer_above_highest_ceramic_atom_angstrom": 1.84, "first_layer_to_nearest_ceramic_atom": {"Al–Re": {"least_angstrom": 2.68, "mean_angstrom": 2.72, "film_atoms": 3, "film_atoms_near_the_least": 3, "near_means_within_angstrom": 0.35}, "Al–B": {"least_angstrom": 2.16, "mean_angstrom": 2.3, "film_atoms": 3, "film_atoms_near_the_least": 3, "near_means_within_angstrom": 0.35}, "Ni–Re": {"least_angstrom": 2.4, "mean_angstrom": 2.56, "film_atoms": 3, "film_atoms_near_the_least": 3, "near_means_within_angstrom": 0.35}, "Ni–B": {"least_angstrom": 2.06, "mean_angstrom": 2.52, "film_atoms": 3, "film_atoms_near_the_least": 2, "near_means_within_angstrom": 0.35}}, "in_the_top_angstrom_of_a_cell_of_the_bare_face": "4 B and 2 Re", "area_angstrom2": 37.4, "film_principal_strains": [0.0655, 0.014], "angle_as_laid_between_film_shortest_in_plane_bond_and_face_shortest_repeat_degrees": 0.0, "k_mesh": [5, 4, 1], "crystals": ["ReB₂ is indexed in P63/mmc, with a = 2.897 Å, c = 7.457 Å, as DFT relaxed it. It started from the Crystallography Open Database's entry 2310090, which PET-MAD relaxed first.", "NiAl is indexed in Pm-3m, with a = 2.857 Å, as DFT relaxed it. It started from the Crystallography Open Database's entry 9008802, which PET-MAD relaxed first."], "structure_relaxed_by_PET_MAD": {"cell_angstrom": [[5.018, 0.0, 0.0], [0.0, 7.457, 0.0], [0.0, 0.0, 26.035]], "elements": ["Re", "B", "B", "Re", "B", "B", "Re", "B", "B", "Re", "B", "B", "Re", "Re", "B", "B", "B", "B", "Re", "Re", "B", "B", "B", "B", "Re", "Re", "B", "B", "B", "B", "Re", "B", "B", "Re", "B", "B", "Al", "Al", "Al", "Ni", "Ni", "Ni", "Al", "Al", "Al", "Ni", "Ni", "Ni", "Al", "Al", "Al", "Ni", "Ni", "Ni", "Al", "Al", "Al", "Ni", "Ni", "Ni"], "positions_angstrom": [[0.723, 1.864, 5.593], [0.785, 4.031, 5.5], [0.784, 7.153, 5.502], [4.294, 5.593, 5.593], [4.233, 3.425, 5.503], [4.232, 0.302, 5.501], [3.34, 1.864, 6.836], [3.321, 4.088, 6.856], [3.321, 7.097, 6.856], [1.677, 5.592, 6.836], [1.696, 3.369, 6.855], [1.696, 0.36, 6.855], [4.182, 5.593, 8.323], [0.836, 1.864, 8.323], [4.182, 3.37, 8.323], [0.836, 4.087, 8.323], [0.836, 7.098, 8.323], [4.182, 0.358, 8.323], [1.677, 5.591, 9.755], [3.341, 1.864, 9.75], [1.67, 3.369, 9.765], [3.345, 4.082, 9.77], [3.346, 7.101, 9.761], [1.673, 0.36, 9.761], [4.194, 5.586, 11.221], [0.839, 1.864, 11.227], [4.177, 3.363, 11.234], [0.834, 4.069, 11.215], [0.842, 7.111, 11.201], [4.184, 0.364, 11.206], [3.312, 1.846, 12.616], [3.306, 4.095, 12.634], [3.365, 7.091, 12.596], [1.695, 5.592, 12.561], [1.718, 3.392, 12.623], [1.674, 0.323, 12.662], [4.93, 4.475, 14.325], [6.283, 1.812, 14.438], [7.794, 6.802, 14.656], [7.475, 3.993, 14.528], [3.914, 1.836, 14.92], [5.112, 7.139, 14.048], [6.408, 5.476, 16.532], [8.078, 3.071, 16.659], [4.804, 7.884, 16.529], [5.598, 3.09, 16.493], [7.273, 8.017, 16.621], [3.908, 5.479, 16.425], [4.748, 4.268, 18.515], [6.421, 1.782, 18.515], [8.094, 6.753, 18.515], [7.258, 4.268, 18.515], [3.912, 1.782, 18.515], [5.585, 6.753, 18.515], [6.421, 5.51, 20.535], [8.094, 3.025, 20.535], [4.748, 7.996, 20.535], [5.585, 3.025, 20.535], [7.258, 7.996, 20.535], [3.912, 5.51, 20.535]]}, "structure_relaxed_by_DFT": {"cell_angstrom": [[5.018, 0.0, 0.0], [0.0, 7.457, 0.0], [0.0, 0.0, 26.035]], "elements": ["Re", "B", "B", "Re", "B", "B", "Re", "B", "B", "Re", "B", "B", "Re", "Re", "B", "B", "B", "B", "Re", "Re", "B", "B", "B", "B", "Re", "Re", "B", "B", "B", "B", "Re", "B", "B", "Re", "B", "B", "Al", "Al", "Al", "Ni", "Ni", "Ni", "Al", "Al", "Al", "Ni", "Ni", "Ni", "Al", "Al", "Al", "Ni", "Ni", "Ni", "Al", "Al", "Al", "Ni", "Ni", "Ni"], "positions_angstrom": [[0.723, 1.864, 5.593], [0.785, 4.031, 5.5], [0.784, 7.153, 5.502], [4.294, 5.593, 5.593], [4.233, 3.425, 5.503], [4.232, 0.302, 5.501], [3.34, 1.864, 6.836], [3.321, 4.088, 6.856], [3.321, 7.097, 6.856], [1.677, 5.592, 6.836], [1.696, 3.369, 6.855], [1.696, 0.36, 6.855], [4.182, 5.593, 8.323], [0.836, 1.864, 8.323], [4.182, 3.37, 8.323], [0.836, 4.087, 8.323], [0.836, 7.098, 8.323], [4.182, 0.358, 8.323], [1.676, 5.592, 9.767], [3.337, 1.863, 9.755], [1.674, 3.369, 9.766], [3.343, 4.082, 9.762], [3.342, 7.099, 9.754], [1.67, 0.355, 9.771], [4.199, 5.586, 11.19], [0.822, 1.862, 11.226], [4.19, 3.358, 11.211], [0.833, 4.079, 11.214], [0.828, 7.1, 11.228], [4.197, 0.367, 11.201], [3.295, 1.854, 12.603], [3.334, 4.092, 12.605], [3.284, 7.112, 12.499], [1.713, 5.588, 12.595], [1.706, 3.39, 12.631], [1.626, 0.325, 12.72], [5.011, 4.295, 14.334], [6.48, 1.714, 14.551], [8.13, 6.719, 14.619], [7.576, 3.904, 14.508], [4.076, 1.721, 14.87], [5.58, 6.935, 14.499], [6.553, 5.425, 16.441], [8.21, 2.983, 16.616], [4.895, 7.86, 16.608], [5.721, 3.026, 16.498], [7.378, 7.897, 16.586], [4.071, 5.396, 16.427], [4.869, 4.183, 18.488], [6.542, 1.697, 18.488], [8.215, 6.668, 18.488], [7.378, 4.183, 18.488], [4.033, 1.697, 18.488], [5.706, 6.668, 18.488], [6.542, 5.426, 20.508], [8.215, 2.94, 20.508], [4.869, 7.911, 20.508], [5.706, 2.94, 20.508], [7.378, 7.911, 20.508], [4.033, 5.425, 20.508]]}, "work_of_adhesion_is_capped": "The calculated work to part is larger than the metal's own work of cohesion, so the work of adhesion is the latter. The work to part is the interface's, and a margin of under about 0.1 J/m² doesn't settle which would break first.", "run_times": ["search of a film's placings with PET-MAD (60 atoms): 64 s on 16 vCPUs (AMD EPYC).", "r²SCAN+rVV10 relaxation of a slab, 5 runs (24 to 60 atoms): 29 to 307 s each on 16 vCPUs (AMD EPYC, Intel Xeon)."]}